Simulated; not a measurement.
{"film": "amorphous InGaZnO₄ (cooled at 3 K/ps)", "defect": "one added H", "method": "Plane-wave PAW DFT in VASP 6.6.1, with the potentials In_d, Ga_d_GW, Zn, O and H, at 450 eV, in a periodic amorphous cell of about 72 metal atoms, made self-consistent at the one k-point (¼, ¼, ¼). Each run begins with a rough one in PBEsol, which in a charged cell gives a BRMIX warning, as it starts from neutral atoms. Every run is a single point at a structure that r²SCAN relaxed in our DFT code, in a cell that a learned potential had quenched. A defect's structure is a minimum from a search about one site. It needn't be the lowest there, nor its charge the stable one. The cell has one defect for about 100 O, and a uniform background cancels any charge. Its O are matched to the perfect film's by the least movement, which also names any vacant site, and a distance from the defect is from the nearest of that site and its H. r²SCAN and LAK are meta-GGAs, and HSE06 is a screened hybrid. A shift is a core electron's binding energy, as XPS sees it, less its element's mean in the perfect cell. An initial-state shift has no hole, and is that of the depth of r²SCAN's 1s level, for the metals too. A shift with the hole comes from the cost in total energy of taking an electron from one atom's O 1s, In 3d, Ga 2p or Zn 2p shell and out of the cell, while the valence electrons relax, without spin, and the atoms and the other core electrons are held. That cost less the 1s level's depth is set against its mean over eight O, or two atoms of that metal, drawn at random from the perfect cell, and the difference is added to the initial-state shift. A defect's cell is aligned with the perfect one on the levels of the half of the atoms that lie furthest from the defect. The atoms described are any hydroxyl's O, the nearest metal to any H on metal and, where electrons are trapped, the nearby metal or pair of metals whose spheres gain most s electrons in r²SCAN. Beside an H, those must also match the metals that hold the electrons in our DFT code. If that leaves no O or no metal, the most changed one is added, which is that within 4 Å whose 1s level the defect moves most, up or down. In, Ga and Zn count as bonded to O within 2.65, 2.35 and 2.5 Å, and to H within 2.45, 2.2 and 2.25, and H to O within 1.3.", "film's_making": "The film is modelled by 8 cubic, periodic and stoichiometric cells of 168 atoms, with no surface and no hydrogen of their own. A learned potential cooled each from a melt, at 3 K/ps from 1,900 to 700 K, at no pressure. r²SCAN relaxed the cells to zero pressure, though a cube keeps a shear stress of about 1 GPa, and aged them: it put a vacancy (neutral, and +2) or a proton at each O, or a hydride beside each metal atom, relaxed, undid that and relaxed again, and kept any form that was over 0.04 eV lower with no O–O or metal–metal bond. A wider search can still find lower ones. A sputtered or ALD film isn't made so, and its structure may differ.", "known_errors": "An initial-state shift can have the wrong sign beside a defect: in our first 450 or so defects, r²SCAN's hole added 0.4 to 1.0 eV at a hydroxyl, and took 0.3 to 1.0 eV from a metal with trapped electrons, 0.2 ± 0.1 from a hydride's metal and 0.1 ± 0.2 from an O beside a vacancy. Beside a charged defect that was alone, with no free carriers, the shifts would be roughly 0.2 eV higher for each positive charge and lower for each negative one, which can be 100% of them, and that isn't added. The few drawn atoms leave the zero of the shifts with a hole unsure by about 0.04 eV, or 8% of a shift of 0.5 eV. In five defects' cells, a cutoff of 600 eV or four k-points moved r²SCAN's shifts by at most 0.01 eV, or 2% of their mean size. Between gases, such shifts were within about 5% of those of PySCF with all electrons, though each metal had only two or three gases. No larger cell was tried, and no second code has repeated a film.", "lab_check": "Against hydroxyls' measured O 1s shifts in eight crystalline hydroxides and oxyhydroxides, r²SCAN's were 14% (0.16 eV) off on average, mostly too small, which passes our bar of 25%. LAK's and HSE06's were 12% off. In amorphous InGaZnO₄, ZnGa₂O₄ and ZnAl₂O₄, seven separations of O 1s from a metal's line, less the same in that metal's own oxide, were 92% (0.23 eV) off in r²SCAN, which misses that bar, though the sources themselves scatter by 0.1 to 0.3 eV. The shifts of metal–metal bonds in GaSe and InSe had the right sign and were 33% too small, but are too few for a test. No shift at a vacancy or a hydride was checked.", "series": "XPS shifts: added H atoms in amorphous InGaZnO₄ (cooled at 3 K/ps)", "cell": {"name": "cell 6, site 91", "atoms_with_no_defect": "In24 Ga24 Zn24 O96", "side_Å": 12.9, "film's_density_g/cm³": 5.88}, "charge": "+1", "hydrogen_is": "a hydroxyl", "atoms_within_4_Å_of_the_defect_or_described_below,_by_their_numbers_in_this_cell,_xyz_in_Å": "H 168: 0.00 0.00 0.00; O 95: 0.44 -0.83 0.25; O 91: 0.90 1.81 -0.06; Ga 24: 2.10 0.75 0.92; Zn 53: -1.21 -2.08 0.65; In 0: 1.77 -1.41 -1.36; O 131: -1.69 -0.68 1.94; O 111: 1.06 0.90 2.52; In 8: 0.28 -0.98 2.89; Zn 71: 1.41 2.04 -1.89; Zn 69: -2.97 0.47 0.97; O 104: 0.15 -2.30 -2.26; O 101: 3.25 -0.24 -0.17; O 107: -1.91 1.02 -2.52; In 19: 0.11 3.05 1.41; O 136: 2.24 0.24 -2.55; O 105: -1.83 2.34 1.93; O 160: -3.30 -1.21 -0.61; O 102: -0.06 -2.98 2.22; O 143: 2.30 -1.77 2.54; Ga 42: -3.30 -0.20 -2.18", "atoms": [{"line": "O 1s of atom 95", "is": "a hydroxyl's O", "neighbours_(and_how_many_O_each_metal_has)": "Zn at 2.10 Å (4 O), In at 2.17 Å (5 O), In at 2.65 Å (6 O); H at 0.974 Å", "from_the_defect_Å": 0.97, "in_the_perfect_film": "Ga at 1.96 Å (5 O), Zn at 2.04 Å (4 O), In at 2.09 Å (5 O), In at 2.47 Å (6 O)", "moved_from_there_Å": 0.31, "initial-state_shift_in_r²SCAN_eV": 0.9, "of_which_the_change_from_the_perfect_film_eV": 1.42, "shift_with_the_hole_eV": {"r²SCAN": 1.53, "LAK": 1.67, "HSE06": 1.57}}, {"line": "In 3d of atom 0", "is": "the most changed metal within 4 Å", "neighbours": "O at 2.04, 2.05, 2.09, 2.17 and 2.24 Å; nearest metal Ga at 3.06 Å", "from_the_defect_Å": 2.64, "in_the_perfect_film": "O at 2.04, 2.06, 2.09, 2.10 and 2.26 Å; nearest metal Ga at 2.95 Å", "moved_from_there_Å": 0.12, "initial-state_shift_in_r²SCAN_eV": -0.09, "of_which_the_change_from_the_perfect_film_eV": 0.43, "shift_with_the_hole_eV": {"r²SCAN": 0.0, "LAK": 0.0, "HSE06": 0.0}}], "other_atoms_within_4_Å": {"columns": "the atom (and its neighbours), its distance from the defect in Å, its initial-state shift in r²SCAN, and the change in that from the perfect film, in eV", "rows": ["O 91 (InGaZn) 2.02 0.30 0.39", "Ga 24 (4 O, was 5 O) 2.41 0.28 0.39", "Zn 53 (4 O) 2.49 0.48 0.22", "O 131 (InZn3) 2.66 -0.03 0.22", "O 111 (In3Ga) 2.88 0.20 0.14", "In 8 (6 O) 3.06 -0.08 0.20", "Zn 71 (4 O) 3.12 0.14 0.06", "Zn 69 (5 O) 3.16 0.30 0.13", "O 104 (In3) 3.23 -0.30 -0.01", "O 101 (In3Ga) 3.27 0.25 0.45", "O 107 (Ga2Zn) 3.33 0.84 0.06", "In 19 (5 O) 3.36 0.50 0.16", "O 136 (In2GaZn) 3.41 0.30 0.16", "O 105 (In2Zn2) 3.55 0.31 0.04", "O 160 (In2GaZn) 3.57 0.28 0.12", "O 102 (InGaZn2) 3.72 0.14 0.23", "O 143 (In3Zn) 3.86 -0.24 0.18", "Ga 42 (4 O) 3.96 0.27 0.06"]}, "initial-state_shifts_in_r²SCAN_of_the_cell's_95_O_other_than_a_hydroxyl's": {"mean_change_from_the_perfect_film_of_the_11_within_4_Å_eV": 0.18, "greatest_eV": {"here": 1.28, "at_the_same_sites_in_the_perfect_film": 0.91}, "number_over_+0.8_eV": {"here": 3, "at_the_same_sites_in_the_perfect_film": 2}}, "rough_addition_to_the_shifts_beside_the_defect_if_it_were_alone,_with_no_background_or_free_carriers,_as_a_point_charge_in_the_film's_calculated_static_permittivity_eV": 0.2, "mean_seconds_for_one_hole_on_16_vCPUs,_with_the_last_two_starting_from_r²SCAN's_orbitals": {"the start in PBEsol": 296, "r²SCAN": 462, "LAK": 530, "HSE06": 3214}, "run_times": ["r²SCAN ground state, with core levels and field gradients, in VASP, 2 runs (168 to 169 atoms): 799 to 923 s each on 16 vCPUs (AMD EPYC).", "single points with a core hole in r²SCAN, then LAK, then HSE06, in VASP, 2 runs (169 atoms): 4,127 to 4,881 s each on 16 vCPUs (AMD EPYC, Intel Xeon).", "LAK ground state, with core levels and field gradients, in VASP (169 atoms): 735 s on 16 vCPUs (AMD EPYC).", "HSE06 ground state, with core levels and field gradients, in VASP (169 atoms): 3,107 s on 16 vCPUs (Intel Xeon)."]}